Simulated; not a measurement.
{"formula": "LaRhCu2", "space_group": "Pmmn", "property": "electric field gradients and quadrupole couplings", "method": {"name": "r²SCAN", "program": "dft", "known_error": "In our tests on 74 crystals, 83 quadrupole couplings of various elements lay typically 10% from the measured ones, and within 25% four times in five, though small ones can be far off."}, "notes": ["The gradients are for atoms at rest. Vzz is the tensor's principal value of largest size. A coupling is the size of eQVzz/h, for the isotope's tabulated quadrupole moment Q (Stone, IAEA, INDC(NDS)-0833, 2021)."], "caution": "Some of these results are doubtful; see the notes after them.", "structure": {"origin_choice": 2, "cell": {"a": 4.391, "b": 5.353, "c": 6.062}, "sites": [["La", "2a", 0.25, 0.25, 0.1159], ["Rh", "2b", 0.25, 0.75, 0.2532], ["Cu", "4e", 0.25, 0.0208, 0.6054]], "relaxed_in": "r²SCAN", "starting_structure": "a calculated one from the Alexandria database"}, "values": {"sites": {"La": {"Vzz_1e21_V_per_m2": 12.0, "asymmetry": 0.65, "isotope": "139La", "quadrupole_coupling_size_MHz": 59.6, "highest_NQR_line_MHz": 12.2}, "Rh": {"Vzz_1e21_V_per_m2": 10.5, "asymmetry": 0.82}, "Cu": {"Vzz_1e21_V_per_m2": 5.61, "asymmetry": 0.15, "Vzz_axis": "at 52° to its shortest bond (to Cu)", "isotope": "63Cu", "quadrupole_coupling_size_MHz": 29.8, "highest_NQR_line_MHz": 15.0}}}, "ground_state": {"method": "r²SCAN", "program": "dft", "energy_above_hull_meV_per_atom": 99, "magnetic_order": "none"}, "notes_on_the_results": {"notes": ["Among the atoms of Cu, Vzz lies along 2 different directions.", "By Löwdin's projections, Cu's d orbitals hold 9.75 electrons, and dxy + dx²−y² − (dxz + dyz)/2 − dz² is −0.01, with z along the axis of Vzz. These counts move charge from anions to cations, so they compare only between sites with like neighbours, and to about 0.03 electron. A positive imbalance makes Vzz more positive, but uneven p orbitals, which aren't counted, often outweigh it.", "At La and Rh, a coarser mesh of k-points may change the gradient by up to a quarter, or by 0.04 × 10²¹ V/m² where it is small.", "Where the asymmetry is near 1, Vzz's sign and axis say little."]}, "run_times": {"this_property": ["r²SCAN single point with electric field gradients, 2 runs (8 atoms): 18 s (1,296 k-points) and 34 s (2,772 k-points) on 16 vCPUs (AMD EPYC).", "r²SCAN single point (8 atoms, 630 k-points): 41 s on 4 vCPUs (AMD EPYC).", "Together these used 17 vCPU-minutes."]}}